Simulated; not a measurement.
{"formula": "SrCaY2Te4", "space_group": "P2/m", "property": "Bader charges", "method": {"name": "r²SCAN+rVV10, with Bader's analysis of the density", "program": "our DFT code", "known_error": "In our tests on over 100 crystals, our DFT code's and VASP's mean charges of an element differed by 0.01 e in the median, and by about 0.3 e at most, in perchlorates, where our DFT code's match a calculation with all the electrons."}, "notes": ["A Bader charge is not an oxidation state: in a salt it's usually smaller, and in an alloy it also counts how the atoms share the space.", "Our own script averages the atoms' charges, and gives any maximum of the density on a bond between two like atoms of a non-metal or metalloid to those atoms.", "Electrons between the atoms, as in an electride, count as an atom's unless the density has a maximum there.", "The values leave out spin–orbit coupling."], "structure": {"cell": {"a": 7.656, "b": 4.419, "c": 7.806, "beta": 109.03}, "sites": [["Sr", "1a", 0, 0, 0], ["Ca", "1e", 0.5, 0.5, 0], ["Y", "1f", 0, 0.5, 0.5], ["Y", "1g", 0.5, 0, 0.5], ["Te", "2m", 0.2523, 0, 0.7411], ["Te", "2n", 0.2595, 0.5, 0.2629]], "relaxed_in": "r²SCAN+rVV10", "starting_structure": "a calculated one from the Alexandria database"}, "values": {"mean_charges_e": {"Sr": 1.39, "Ca": 1.42, "Y": 1.7, "Te": -1.55}, "mean_basin_volumes_Å3": {"Sr": 19.5, "Ca": 15.0, "Y": 17.5, "Te": 45.0}}, "ground_state": {"method": "r²SCAN+rVV10", "program": "our DFT code", "energy_above_hull_meV_per_atom": 38, "magnetic_order": "none"}, "run_times": {"this_property": ["Our DFT code, r²SCAN+rVV10 single point with Bader charges (8 atoms, 384 k-points): 16 s on 16 vCPUs (AMD EPYC)."]}}